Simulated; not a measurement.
{"material": "amorphous SiO₂/largely crystalline HfO₂ with an oxide layer of 75% P and 25% Y", "family": "dipole layers between amorphous silica and largely crystalline hafnia", "design": {"dopant": "P", "codopant": "Y", "share": 25}, "added_cations_1e14_per_cm2": {"P": 5.44, "Y": 1.81}, "method": "Learned potentials made this structure. NEP89 quenched the two films, and PET-MAD relaxed them, and then, with every mass set to 25 u, melted the middle of the stack at 5000 K, held it at 3200 K for 4.5 ps, cooled it to 1400 K in 9 ps and then to 100 K, and relaxed it. r²SCAN at 500 eV (PAW, Γ point, dipole correction) then relaxed it for up to 12 steps, towards 0.12 eV/Å. Atoms tagged 0 stayed where the potentials put them, and those tagged 2 moved as one body. The undoped stacks' and crystalline oxides' values were calculated beforehand in the DFT code, with the same PAW files. A threshold shift is the vacuum step of a blank, which is the same stack with a layer of HfO₂, less this stack's. Each film's order is measured by the strongest Bragg peak of its outermost 12 cations, which is 1 in a perfect crystal. With only that many atoms, even a glass has a sizeable peak by chance. They are mostly atoms that are held during the melt, so either film can be less ordered nearer the layer. A cell counts only if a chain of bonds to oxygen joins the silica to the hafnia. By our own rule, a bond is within 1.25 times the sum of two covalent radii, or 3.1 Å for Ag, Cd, Hg, Tl, Pb, Bi and Po. This test wasn't applied to the blank's cells, or to those of the check against measurements. In trials with P alone, no chain of bonds joined the silica to the hafnia in 3 of 16 cells. The shift of such a cell is that of two separate faces with the oxide between them, and not of a bonded gate stack.", "check_against_measurements": "This method missed its check: for six elements, differences between mean shifts were 0.32 V off, where 0.25 was allowed and predicting no change gives 0.44. That supports a large change's direction, and not its size. The other quantities are unchecked. No measured shift was compared for P. Measured with Y alone, in other stacks: −0.14 V for 0.1 nm of its oxide, and −0.22 V for 0.7 nm (Zheng et al., IEEE Transactions on Electron Devices, 2022).", "limits": "There is no silicon channel, gate metal or fixed charge, and the layer was put at the interface by hand. The potentials have no explicit long-range electrostatics. PET-MAD's energies favour large dipoles more than r²SCAN's do, so it probably exaggerates differences between layers. The slab's free faces can set its gap. The melt's height is fixed by an assumed volume for each oxide, which the added thickness mostly repeats.", "zero_of_the_shifts": "The blank only adds HfO₂ to HfO₂, which should shift nothing, yet its vacuum step lies 0.26 ± 0.05 V from that of the stack with no layer, for an unknown cause. So the zero of these shifts is unsure by about that much, and those from the blank were mostly more negative than the measured ones.", "threshold_shift_of_all_cells_V": {"mean": -0.42, "standard_error": 0.111, "cells": 114, "mean_from_the_stack_with_no_layer": -0.139}, "r2SCAN": {"vacuum_step_hafnia_less_silica_eV": -1.339, "slab_gap_eV": 4.162, "highest_filled_state_shares": {"Si": 0.0, "O": 0.93, "Hf": 0.07, "P": 0.0, "Y": 0.0}, "lowest_empty_state_shares": {"Si": 0.0, "O": 0.41, "Hf": 0.58, "P": 0.0, "Y": 0.0}, "threshold_shift_V": -0.494, "largest_force_left_eV_per_angstrom": 0.098, "dopants": {"P": {"effective_coordination_number": 3.86, "oxygen_bond_angstrom": 1.536, "share_of_its_oxygens_on_Si": 0.14, "share_of_its_oxygens_on_Hf": 0.5}, "Y": {"effective_coordination_number": 5.84, "oxygen_bond_angstrom": 2.298, "share_of_its_oxygens_on_Si": 0.15, "share_of_its_oxygens_on_Hf": 0.46}}, "strongest_Bragg_peak_of_the_outermost": {"Hf": 1.0, "Si": 0.5}, "fewest_bonds_to_cut_to_part_the_films": 4, "Si_O_Si_bridges": 46, "oxygens_on_one_Si": 4, "O_O_bonds": 0}, "structure_from_the_learned_potentials": {"cell_angstrom": [10.5, 10.5, 30.0], "elements": "Si O O O O Si O Si O O O O O O O O Si O O O O Si Si O Si Si Si Si O O O O O O O O O Si O O O Si Si O O O Si O Si Si Si Si O O Si O O O O O O O Si Si O O Si Si O Si O O Hf O O O Hf O O Hf O Hf Hf Hf O O O Hf Hf Hf O O O O O O O O O O O Hf O Hf Hf O O O Hf Hf O Hf O Hf O O O O O Hf Hf O O O O O Hf O O O O Hf Hf O Hf O O O O O O O Hf Hf O P O O O P O O P O O O O O Y O P P O O O O P O Y O", "tags": "11111001100110100000000001110111011111111100100110011011011010110000000121211111112121121212121212212222112111111121222221222111221221112222122211111111111111111111111111", "positions_angstrom": [[1.757, 9.641, 11.523], [6.004, 3.935, 11.393], [8.461, 10.13, 13.002], [1.977, 8.126, 10.973], [4.196, 0.339, 10.236], [8.188, 0.898, 6.786], [1.486, 5.811, 5.137], [4.512, 0.438, 11.826], [10.253, 6.625, 11.023], [5.612, 6.841, 7.134], [10.018, 4.666, 8.397], [8.381, 3.631, 10.181], [9.671, 4.975, 13.051], [2.063, 1.444, 7.757], [8.366, 9.275, 10.578], [3.98, 1.221, 5.809], [5.26, 0.381, 6.379], [0.76, 6.857, 7.453], [5.217, 0.581, 7.98], [10.128, 4.132, 5.89], [8.543, 2.496, 7.113], [6.962, 6.324, 7.932], [1.515, 7.2, 6.046], [6.756, 0.891, 5.974], [4.861, 9.972, 9.088], [1.368, 6.634, 10.974], [9.246, 2.28, 10.547], [7.634, 10.35, 11.635], [9.312, 0.175, 5.812], [4.584, 1.933, 12.397], [7.79, 5.89, 11.526], [1.936, 5.89, 12.263], [3.102, 7.544, 6.26], [0.537, 9.536, 12.678], [6.035, 10.308, 12.04], [3.106, 10.183, 12.321], [6.187, 9.288, 9.614], [10.308, 3.519, 13.257], [1.447, 10.482, 10.126], [10.252, 1.679, 9.352], [6.594, 5.457, 9.272], [5.213, 3.415, 12.742], [1.259, 4.335, 5.851], [4.125, 8.691, 8.395], [1.718, 5.78, 9.647], [7.865, 5.227, 7.067], [2.407, 1.551, 6.127], [9.17, 7.591, 13.127], [9.198, 6.272, 12.2], [0.943, 5.465, 8.274], [9.067, 4.085, 7.146], [7.695, 9.153, 9.092], [6.09, 3.51, 14.058], [0.387, 9.993, 7.676], [9.626, 9.108, 13.423], [9.599, 2.796, 14.605], [1.448, 0.438, 5.431], [8.045, 1.27, 10.974], [3.892, 4.355, 12.961], [7.754, 7.709, 8.365], [10.105, 2.61, 11.926], [8.077, 10.421, 8.131], [7.184, 4.694, 10.594], [2.468, 4.896, 13.395], [0.643, 8.482, 5.494], [5.111, 9.277, 6.055], [0.287, 9.986, 6.053], [4.492, 8.036, 6.938], [2.027, 2.975, 5.393], [0.948, 0.635, 8.678], [1.867, 4.512, 7.354], [1.38, 3.698, 13.61], [8.559, 9.693, 23.324], [8.921, 4.284, 19.268], [4.678, 9.686, 24.81], [6.171, 2.534, 20.971], [10.438, 0.949, 20.775], [6.222, 9.789, 20.703], [8.157, 2.902, 16.799], [2.454, 6.238, 19.417], [8.146, 5.323, 15.56], [5.067, 7.938, 20.689], [0.724, 0.932, 24.421], [5.628, 7.856, 17.262], [7.444, 0.944, 23.041], [8.996, 6.34, 20.871], [6.388, 6.059, 17.434], [5.976, 0.939, 24.435], [7.568, 5.912, 19.123], [3.316, 6.178, 23.33], [3.772, 9.649, 21.21], [1.869, 9.68, 24.849], [6.197, 6.141, 20.724], [4.678, 6.181, 24.812], [3.675, 6.291, 21.156], [1.87, 6.177, 24.849], [0.954, 2.716, 20.864], [7.123, 6.193, 24.863], [1.873, 2.678, 24.848], [1.08, 6.204, 21.059], [4.728, 4.437, 22.847], [0.726, 7.93, 24.426], [4.724, 0.934, 22.849], [0.725, 4.43, 24.424], [2.404, 2.895, 19.369], [1.407, 10.327, 16.786], [4.681, 2.689, 24.804], [6.43, 4.164, 19.102], [7.73, 2.666, 19.63], [0.047, 7.97, 20.841], [10.393, 6.607, 15.583], [4.885, 0.833, 20.816], [3.708, 4.482, 19.256], [10.321, 4.548, 20.709], [9.971, 0.944, 22.837], [3.59, 2.61, 21.117], [9.976, 7.938, 22.842], [4.728, 7.929, 22.852], [9.928, 9.693, 24.795], [5.975, 4.44, 24.437], [8.561, 6.193, 23.33], [1.226, 4.546, 19.162], [7.446, 7.941, 23.044], [7.124, 2.691, 24.857], [7.121, 9.691, 24.854], [8.871, 9.4, 20.97], [5.087, 4.385, 20.701], [6.531, 1.016, 18.766], [2.197, 0.93, 23.033], [9.93, 6.188, 24.803], [8.953, 0.999, 19.384], [8.559, 2.694, 23.326], [3.314, 9.68, 23.332], [0.888, 9.758, 21.059], [7.776, 9.804, 19.379], [4.185, 7.58, 18.921], [9.973, 4.441, 22.841], [2.202, 7.928, 23.04], [7.446, 4.446, 23.046], [2.198, 4.429, 23.035], [8.904, 2.729, 21.272], [9.932, 2.689, 24.797], [5.977, 7.937, 24.439], [3.314, 2.681, 23.326], [2.24, 2.31, 17.256], [9.508, 2.941, 16.158], [5.167, 9.985, 17.418], [4.227, 7.253, 15.922], [2.288, 6.379, 17.174], [9.386, 5.731, 16.288], [7.224, 8.462, 16.044], [1.071, 1.121, 18.925], [8.3, 9.566, 16.109], [4.105, 4.754, 16.318], [10.346, 1.761, 16.752], [7.828, 0.43, 15.878], [0.994, 7.755, 19.042], [10.221, 4.295, 16.524], [6.225, 4.037, 16.112], [9.018, 9.333, 17.522], [1.222, 1.193, 17.377], [3.317, 6.005, 16.077], [2.527, 5.849, 14.735], [9.181, 6.383, 17.679], [5.298, 2.027, 16.797], [6.906, 8.001, 19.008], [5.235, 0.953, 17.815], [9.581, 9.2, 15.116], [0.529, 8.192, 16.986], [4.11, 1.25, 18.903]]}, "structure_after_r2SCAN": {"cell_angstrom": [10.5, 10.5, 30.0], "elements": "Si O O O O Si O Si O O O O O O O O Si O O O O Si Si O Si Si Si Si O O O O O O O O O Si O O O Si Si O O O Si O Si Si Si Si O O Si O O O O O O O Si Si O O Si Si O Si O O Hf O O O Hf O O Hf O Hf Hf Hf O O O Hf Hf Hf O O O O O O O O O O O Hf O Hf Hf O O O Hf Hf O Hf O Hf O O O O O Hf Hf O O O O O Hf O O O O Hf Hf O Hf O O O O O O O Hf Hf O P O O O P O O P O O O O O Y O P P O O O O P O Y O", "tags": "11111001100110100000000001110111011111111100100110011011011010110000000121211111112121121212121212212222112111111121222221222111221221112222122211111111111111111111111111", "positions_angstrom": [[1.906, 9.603, 11.404], [6.13, 3.787, 11.242], [8.586, 10.042, 12.97], [2.163, 8.114, 10.81], [4.269, 0.361, 10.257], [8.188, 0.898, 6.786], [1.486, 5.811, 5.137], [4.62, 0.376, 11.841], [10.383, 6.681, 10.918], [5.612, 6.841, 7.134], [10.018, 4.666, 8.397], [8.458, 3.57, 10.089], [9.885, 4.913, 12.833], [2.063, 1.444, 7.757], [8.406, 9.244, 10.546], [3.98, 1.221, 5.809], [5.26, 0.381, 6.379], [0.76, 6.857, 7.453], [5.217, 0.581, 7.98], [10.128, 4.132, 5.89], [8.543, 2.496, 7.113], [6.962, 6.324, 7.932], [1.515, 7.2, 6.046], [6.756, 0.891, 5.974], [4.861, 9.972, 9.088], [1.502, 6.648, 10.876], [9.288, 2.226, 10.497], [7.713, 10.297, 11.637], [9.312, 0.175, 5.812], [4.739, 1.848, 12.445], [7.912, 5.815, 11.441], [2.087, 5.911, 12.156], [3.102, 7.544, 6.26], [0.652, 9.456, 12.464], [6.123, 10.21, 12.045], [3.213, 10.106, 12.294], [6.194, 9.284, 9.6], [10.536, 3.476, 13.066], [1.546, 10.5, 10.076], [10.246, 1.624, 9.291], [6.621, 5.437, 9.253], [5.401, 3.34, 12.634], [1.259, 4.335, 5.851], [4.125, 8.691, 8.395], [1.813, 5.735, 9.59], [7.865, 5.227, 7.067], [2.407, 1.551, 6.127], [9.27, 7.518, 13.033], [9.333, 6.226, 12.069], [0.943, 5.465, 8.274], [9.067, 4.085, 7.146], [7.698, 9.151, 9.08], [6.368, 3.515, 13.871], [0.387, 9.993, 7.676], [9.798, 9.025, 13.248], [9.867, 2.729, 14.41], [1.448, 0.438, 5.431], [8.103, 1.237, 11.004], [4.09, 4.298, 12.709], [7.754, 7.709, 8.365], [10.266, 2.535, 11.784], [8.077, 10.421, 8.131], [7.276, 4.633, 10.512], [2.699, 4.861, 13.186], [0.643, 8.482, 5.494], [5.111, 9.277, 6.055], [0.287, 9.986, 6.053], [4.492, 8.036, 6.938], [2.027, 2.975, 5.393], [0.948, 0.635, 8.678], [1.867, 4.512, 7.354], [1.607, 3.67, 13.412], [9.354, 9.648, 22.901], [9.574, 4.288, 18.906], [5.474, 9.641, 24.388], [6.915, 2.508, 20.552], [11.129, 0.891, 20.341], [6.976, 9.747, 20.447], [8.741, 2.846, 16.727], [3.136, 6.182, 19.045], [8.684, 5.219, 15.295], [5.79, 7.91, 20.291], [1.52, 0.887, 23.998], [6.145, 7.819, 16.917], [8.239, 0.899, 22.618], [9.714, 6.323, 20.477], [6.949, 6.049, 17.099], [6.771, 0.894, 24.012], [8.207, 5.887, 18.747], [4.112, 6.132, 22.907], [4.519, 9.607, 20.778], [2.665, 9.634, 24.426], [6.907, 6.068, 20.339], [5.474, 6.136, 24.389], [4.41, 6.235, 20.752], [2.666, 6.132, 24.426], [1.688, 2.647, 20.442], [7.919, 6.148, 24.44], [2.669, 2.633, 24.425], [1.8, 6.16, 20.657], [5.524, 4.392, 22.424], [1.522, 7.885, 24.003], [5.52, 0.889, 22.426], [1.521, 4.384, 24.002], [3.094, 2.832, 18.951], [1.986, 10.266, 16.349], [5.477, 2.644, 24.381], [7.086, 4.115, 18.644], [8.433, 2.632, 19.171], [0.768, 7.938, 20.424], [10.925, 6.53, 15.182], [5.633, 0.799, 20.389], [4.382, 4.433, 18.851], [11.029, 4.497, 20.291], [10.767, 0.899, 22.414], [4.337, 2.58, 20.7], [10.771, 7.893, 22.419], [5.524, 7.884, 22.429], [10.724, 9.648, 24.372], [6.771, 4.394, 24.014], [9.357, 6.148, 22.907], [1.902, 4.486, 18.747], [8.242, 7.896, 22.621], [7.92, 2.645, 24.434], [7.917, 9.646, 24.431], [9.615, 9.38, 20.585], [5.784, 4.321, 20.281], [7.066, 0.897, 18.465], [2.993, 0.884, 22.61], [10.725, 6.142, 24.38], [9.591, 0.94, 18.967], [9.355, 2.649, 22.903], [4.11, 9.635, 22.909], [1.617, 9.725, 20.624], [8.438, 9.757, 19.056], [4.806, 7.547, 18.547], [10.769, 4.396, 22.418], [2.998, 7.883, 22.617], [8.242, 4.401, 22.623], [2.994, 4.384, 22.612], [9.654, 2.678, 20.824], [10.727, 2.644, 24.374], [6.773, 7.892, 24.016], [4.11, 2.636, 22.904], [2.868, 2.233, 16.808], [10.023, 2.876, 15.948], [5.681, 9.937, 17.007], [4.792, 7.172, 15.529], [2.878, 6.365, 16.856], [9.953, 5.667, 15.941], [7.784, 8.419, 15.788], [1.716, 1.053, 18.499], [8.87, 9.486, 15.958], [4.618, 4.694, 16.001], [10.95, 1.717, 16.391], [8.409, 0.374, 15.919], [1.674, 7.717, 18.635], [10.779, 4.233, 16.196], [6.744, 4.026, 15.907], [9.655, 9.149, 17.301], [1.85, 1.127, 16.96], [3.861, 5.952, 15.74], [2.955, 5.808, 14.49], [9.8, 6.36, 17.313], [5.923, 1.975, 16.459], [7.447, 7.991, 18.681], [5.816, 0.88, 17.446], [10.052, 9.169, 14.894], [1.155, 8.101, 16.613], [4.69, 1.202, 18.521]]}, "notes_on_the_results": {"note": "This is one small cell. Its step scatters from cell to cell by 0.6 to 1.2 V, depending on the layer, so only the mean of many is a prediction. A state's shares are as the DFT code divides it among the atoms, and another division would give other shares. In 26 of the 114 cells in the mean, cutting 3 bonds or fewer would part the two films. The other 88 have a mean shift of −0.44 ± 0.13 V."}, "run_times": ["melt and quench of 2 cells with the learned potential PET-MAD, 64 runs (170 atoms): 2,610 to 5,539 s each on 4 vCPUs (AMD EPYC, Intel Xeon).", "r²SCAN relaxation, 128 runs (170 atoms): 126 to 662 s each on 16 vCPUs (AMD EPYC, Intel Xeon).", "HSE06 single point, 3 runs (170 atoms): 481 to 887 s each on 16 vCPUs (AMD EPYC, Intel Xeon)."]}